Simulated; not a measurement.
{"formula": "FeCuSb2", "space_group": "P-3m1", "property": "electric field gradients and quadrupole couplings", "method": {"name": "r²SCAN", "program": "dft", "known_error": "In our tests on 74 crystals, none a known magnet or with a U, 83 quadrupole couplings lay typically 10% from the measured ones, but small ones can be far off, and in four salts with nearly degenerate d orbitals Fe's Mössbauer splittings were mostly 1.6 to 3 times too large."}, "notes": ["The gradients are for atoms at rest. Vzz is the tensor's principal value of largest size. A coupling is the size of eQVzz/h, for the isotope's tabulated quadrupole moment Q (Stone, IAEA, INDC(NDS)-0833, 2021).", "Spin–orbit coupling is left out, which can move the gradients at and beside Sb. In our tests it moved some heavy elements' by next to nothing, and Bi's in Bi₂Se₃ by over half.", "The gradients are those of the magnetic state, whose order, uneven filling of the orbitals or slight distortion can give a site a gradient or an asymmetry that the structure's symmetry forbids. Where it makes a site's atoms differ, the largest is given. An NQR line leaves out the hyperfine field of that order, which would split it.", "The remaining notes are on the crystal's structure and ground state.", "r²SCAN puts the magnetic metals Cr, Fe and Co too low in energy beside many of their compounds, so one that has been made can seem unstable, most of all where that element is among its competing phases.", "r²SCAN can give a metal moments that are too large, or that the real one lacks, and can choose the wrong order."], "caution": "Some of these results are doubtful; see the notes after them.", "structure": {"cell": {"a": 4.151, "c": 5.18}, "sites": [["Fe", "1a", 0, 0, 0], ["Cu", "1b", 0, 0, 0.5], ["Sb", "2d", "1/3", "2/3", 0.2342]], "relaxed_in": "r²SCAN", "starting_structure": "a calculated one from the Alexandria database"}, "values": {"sites": {"Fe": {"Vzz_1e21_V_per_m2": -3.24, "asymmetry": 0.48}, "Cu": {"Vzz_1e21_V_per_m2": -3.27, "asymmetry": 0.23, "Vzz_axis": "along c (towards a neighbouring Fe)", "isotope": "63Cu", "quadrupole_coupling_size_MHz": 17.4, "highest_NQR_line_MHz": 8.77}, "Sb": {"Vzz_1e21_V_per_m2": 10.5, "asymmetry": 0.26, "isotope": "121Sb", "quadrupole_coupling_size_MHz": 138, "highest_NQR_line_MHz": 40.9}}}, "ground_state": {"method": "r²SCAN", "program": "dft", "energy_above_hull_meV_per_atom": 90, "magnetic_order": "antiferromagnetic"}, "notes_on_the_results": {"notes": ["By Löwdin's projections, Cu's d orbitals hold 9.73 electrons, and dxy + dx²−y² − (dxz + dyz)/2 − dz² is +0.01, with z along the axis of Vzz. These counts move charge from anions to cations, so they compare only between sites with like neighbours, and to about 0.03 electron. A positive imbalance makes Vzz more positive, but uneven p orbitals, which aren't counted, often outweigh it.", "At Fe and Sb, a coarser mesh of k-points may change the gradient by up to a quarter, or by 0.04 × 10²¹ V/m² where it is small.", "The remaining notes are on the crystal's structure and ground state.", "In its magnetic order, a distortion strains the crystal by up to 0.7% and shifts atoms by up to 0.02 Å, which is averaged out in the structure that is given."]}, "run_times": {"this_property": ["r²SCAN single point with electric field gradients, 2 runs (8 atoms, spin-polarised): 49 s (1,215 k-points) and 89 s (2,560 k-points) on 16 vCPUs (AMD EPYC).", "r²SCAN single point (8 atoms, 576 k-points, spin-polarised): 42 s on 16 vCPUs (Intel Xeon).", "Together these used 48 vCPU-minutes."]}}